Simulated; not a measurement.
{"formula": "Rh5In7", "space_group": "I4mm", "property": "optical response and colour of a metal", "method": {"name": "r²SCAN", "program": "dft", "known_error": "In our tests on 21 metals, its reflectance near 633 nm missed the measured one by 4 percentage points in the median, but by 19 to 28 in copper, TiN and AuAl₂, and in an earlier test by 38 in VN."}, "notes": ["The spectrum is that of independent particles, without local fields or spin–orbit coupling. The free electrons' damping isn't calculated, but taken as 0.1 eV. The transitions between bands are smeared by 0.1 eV, and their lifetimes, which would smooth peaks and dips, are left out.", "A reflectance is a flat surface's at normal incidence, and the colour is that of its mirror reflection in daylight. They and ε are means over polarisations. The film is free-standing and has that mean ε, and the sunlight is AM1.5G. The sphere is far smaller than the wavelength, and a value for a range is a mean over photon energy.", "The lowest plasmon is taken as the first energy at which ε₁ rises through zero with an ε₂ under 2, or under 5 if that zero is sharp. The strongest peak of energy loss can lie far higher. Over 8 eV ε₁ often grazes zero, so the plasmon can be many eV wide, and another zero could have counted. Its energy hasn't been tested against measurement."], "values": {"unscreened_plasma_energy_of_free_electrons_eV": 3.2, "least_unscreened_plasma_energy_over_polarisations_eV": 2.49, "polarisation_of_plasmon_and_onset": "across c", "lowest_plasmon_eV": 12.02, "interband_onset_eV": null, "reflectance_percent": {"450 nm": 47, "550 nm": 57, "633 nm": 60, "650 nm": 61}, "permittivity_at_633_nm": {"ε1": -7.3, "ε2": 17}, "interband_ε2": {"0.5 eV": 101, "0.75 eV": 58, "1 eV": 36, "1.25 eV": 28, "1.5 eV": 24, "2 eV": 17, "3 eV": 9.2, "5 eV": 7.5}, "plasmonic_quality_−ε1/ε2_at_633_nm": 0.42, "colour_CIELAB": {"L*": 80, "a*": -1, "b*": 9, "C*": 9}, "sunlight_absorbed_by_an_opaque_piece_percent": 38, "daylight_through_a_10_nm_film_percent": 29, "width_of_hyperbolic_range_eV": 0.0, "absorption_of_a_small_sphere_in_water_um2_per_um3": {"400 to 700 nm": 22, "700 to 1350 nm": 5.1}, "mean_interband_ε2_from_800_to_2500_nm": 46}, "structure": {"cell": {"a": 8.684, "c": 6.264}, "sites": [["Rh", "2a", 0, 0, 0], ["Rh", "8d", 0.2399, 0, 0.2831], ["In", "2a", 0, 0, 0.5814], ["In", "4b", 0, 0.5, 0.0425], ["In", "8c", 0.217, 0.217, 0.9574]], "relaxed_in": "r²SCAN", "starting_structure": "a calculated one from the Alexandria database"}, "ground_state": {"method": "r²SCAN", "program": "dft", "energy_above_hull_meV_per_atom": 105, "magnetic_order": "none"}, "notes_on_the_results": {"notes": ["The free electrons' plasma energy is 3.20 eV (3.5 across c and 2.5 along c). The plasmon is given for light polarised across c, where the crystal conducts best. That polarisation's ε₁ first rises through zero at 3.10 eV, but with an ε₂ of 9.1 that is too damped to count as a plasmon. The lowest zero that is sharp, or has little loss, is the plasmon at 12.02 eV.", "For light polarised across c, the ε₂ of the transitions between bands is already over 1 at 0.3 eV, the lowest energy that is looked at, so no onset is given. A clear window, in which it stays under 1 just above the plasmon, is looked for only where the plasmon lies under 5 eV.", "At 633 nm, depending on the polarisation, it reflects 57% across c and 66% along c, a contrast of 9 points.", "The absorption of a small sphere of it in water has no strong, clear peak between 0.5 and 5 eV, but rises to 61 μm² per μm³ by 5 eV. The sphere's plasmon needs ε₁ near −3.5 and a small ε₂.", "From 3.11 eV to 3.39 eV, ε₁ is negative for one polarisation and positive for another, and that is the widest of several such stretches. But to count as hyperbolic it has to be larger in size than ε₂ in both, and no such range is 0.05 eV wide. Within that stretch it comes nearest at 3.24 eV, where ε is 0.47 + 9.4i across c and −1.3 + 7.8i along c."]}, "run_times": {"this_property": ["r²SCAN single point with independent-particle optics (12 atoms, 256 k-points, 128-point k-mesh for the optics, 184 bands, k·p interpolation between the k-points): 1.7 min on 4 vCPUs (Intel Xeon)."]}}